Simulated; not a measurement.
{"formula": "Hf2Pd3Cu4", "space_group": "C2/m", "property": "orbital make-up of the electronic states", "method": {"name": "r²SCAN, with Löwdin's projections of the states", "program": "our DFT code", "known_error": "In our tests on 61 crystals, our DFT code and VASP agreed within 0.05 eV on a centre and 1 point on a share nine times in ten, but another choice of orbitals often changes a share by 10 to 60% of itself, and typically moves a centre by 0.1 eV, or by 0.3 for an early metal's d and 0.7 for a metal's p."}, "notes": ["Our DFT code projects the states on free atoms' orbitals, made orthogonal by Löwdin's method, and our own script averages over energy, so counts and shares are approximate.", "A shell's centre is the mean energy of the middle 80% of its filled states, over all its element's atoms, and its marks are the means around their 10% and 90% points. Its count includes its share of the bonds, so a formally empty shell has one too.", "Energies are from the Fermi level, and states are counted down to −12 eV, or −17 for Hf 5d. A shell may have gaps between its marks, so its centre is a mean and needn't be a level. Weight in a distant band can pull a mark far out, and the centre too.", "Densities of states are of both spins, and are converged to about 5%, except beside narrow peaks and in dips. Those at the Fermi level are averaged over about 0.1 eV, so beside a steep edge they take in its tail.", "The rest of the states lies in shells that aren't named, such as most elements' outer s, or in no orbital, as between the atoms. Most metals' empty p shells aren't projected on, so their neighbours' counts and shares take in part of that weight.", "These states are calculated without spin–orbit coupling, which would split Hf 5d."], "values": {"filled_shells": {"Hf 5d": {"electrons_per_atom": 3.1, "centre_eV": -3.15, "lower_mark_eV": -5.6, "upper_mark_eV": -0.5}, "Pd 4d": {"electrons_per_atom": 9.3, "centre_eV": -3.75, "lower_mark_eV": -5.3, "upper_mark_eV": -1.9}, "Cu 3d": {"electrons_per_atom": 9.7, "centre_eV": -3.19, "lower_mark_eV": -4.6, "upper_mark_eV": -2.2}}, "states_at_the_fermi_level_per_eV_per_atom": 0.29, "mean_states_per_eV_per_atom_in_ranges_from_the_fermi_level": {"−1.5 to 0 eV": 0.44, "−0.3 to 0 eV": 0.33, "0 to 0.3 eV": 0.39, "0 to 1.5 eV": 0.36}, "shares_at_the_fermi_level_percent": {"Hf 5d": 39, "Pd 4d": 16, "Cu 3d": 8, "the rest": 36}, "states_at_the_fermi_level_per_eV_per_atom_of_its_element": {"Hf 5d": 0.52, "Pd 4d": 0.14, "Cu 3d": 0.052}}, "structure": {"cell": {"a": 8.872, "b": 3.819, "c": 8.316, "beta": 110.81}, "sites": [["Hf", "4i", 0.3325, 0, 0.773], ["Pd", "2a", 0, 0, 0], ["Pd", "4i", 0.3352, 0, 0.437], ["Cu", "4i", 0.0044, 0, 0.6682], ["Cu", "4i", 0.3332, 0, 0.1075]], "relaxed_in": "r²SCAN", "starting_structure": "a calculated one from the Alexandria database"}, "ground_state": {"method": "r²SCAN", "program": "our DFT code", "energy_above_hull_meV_per_atom": 88, "magnetic_order": "none"}, "notes_on_the_results": {"notes": ["Within 1.5 eV of the Fermi level the density of states, per eV and atom and averaged over about 0.1 eV, is highest (0.62) at the lower end of that range. Within 1.5 eV of the Fermi level it is lowest (0.24) at +0.80 eV."]}, "run_times": {"this_property": ["Our DFT code, r²SCAN single point with density of states (9 atoms, 11×11×11 k-mesh, 20×20×20 k-mesh for the density of states): 3.0 min on 16 vCPUs (AMD EPYC)."]}}